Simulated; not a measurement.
{"formula": "Cu2ZnGeSe2S2", "space_group": "Pmn2_1", "property": "point defect", "of": {"defect": "Ge vacancy"}, "method": {"name": "r²SCAN supercell at one k-point, searched from several starting structures in PBEsol, corrected for its size, and set against HSE06's band edges", "program": "VASP 6.6.1, with our DFT code for the band edges and the permittivity, and pydefect 0.10.1 for the correction"}, "notes": ["Charges from +2 to −4 were calculated, in a supercell of 64 atoms whose images lie 12.0 Å apart. There, at one mean-value k-point, away from Γ, VASP relaxed 41 defect structures with PBEsol, and then, with r²SCAN, the best at each charge that the defect held. A relaxation stops, often at its first step in the second functional, once it is predicted to gain under 4 meV more in the first or 8 meV in the second, and that gain is counted. One that runs out of steps may have up to 50 meV left. The size correction (after Kumagai and Oba) uses a static permittivity of 10.4 to 11.2 by axis.", "At a charge of −2 or above, the vacancy's holes can bond the anions around it in many ways. So further starting structures brought those anions together, or moved one towards the empty site. The most promising new structures, if any, were also relaxed in r²SCAN, and count where it finds them clearly lower. A still lower one isn't ruled out.", "The remaining notes are on the crystal's structure and ground state.", "r²SCAN puts Cu's and Ag's filled d levels too high, so such a compound's gap is typically 0.6 to 1.1 eV too narrow, and can close."], "caution": "The crystal's structure or ground state is in some doubt; see the notes after the results.", "structure": {"cell": {"a": 7.672, "b": 6.646, "c": 6.309}, "sites": [["Cu", "4b", 0.249, 0.1895, 0], ["Zn", "2a", 0, 0.3541, 0.485], ["Ge", "2a", 0, 0.6616, 0.9889], ["Se", "4b", 0.2479, 0.8385, 0.1195], ["S", "2a", 0, 0.3431, 0.1126], ["S", "2a", 0, 0.6768, 0.6288]], "relaxed_in": "r²SCAN", "starting_structure": "a calculated one from the Materials Project"}, "values": {"host_band_gap_eV": 1.45, "stable_charges": null, "transition_levels": [{"charges": "0/-1", "above_valence_band_eV": null, "below_conduction_band_eV": null}, {"charges": "-1/-2", "above_valence_band_eV": null, "below_conduction_band_eV": null}, {"charges": "-2/-3", "above_valence_band_eV": null, "below_conduction_band_eV": null}], "formation_energy_with_fermi_level_at_valence_band_top_eV": {"+2": 2.8, "0": null, "-1": null, "-2": null, "-3": 6.3, "-4": 8.34}, "formation_energy_with_fermi_level_in_mid_gap_eV": null, "growth_for_these_energies": {"favours_the_defect": "most", "chemical_potentials_from_elements_at_0_K_eV": {"Ge": 0.0}, "in_equilibrium_with": ["the phases into which the crystal would decompose, in its place", "elemental Ge"]}, "unpaired_electrons": {"-1": 3, "-2": 0, "-3": 1}}, "ground_state": {"method": "r²SCAN", "program": "our DFT code", "energy_above_hull_meV_per_atom": 7, "magnetic_order": "none"}, "notes_on_the_results": {"notes": ["Aligned by the mean electrostatic potential, HSE06's valence-band top lies 0.63 eV below r²SCAN's, and its conduction-band bottom 0.19 eV above r²SCAN's, whose gap is 0.64 eV with the supercell's settings. Unless it is said below, a deep level stays put while those edges move, so its depth changes by that edge's shift.", "The level (0/−1) isn't given: a further hole may well be held like the one before it, but this method can't show how deeply. It isn't clear whether one of its orbitals shifts with a band edge from r²SCAN to HSE06, which leaves its formation energy and its level (−1/−3) unsettled.", "At a charge of −3, with one unpaired electron and 47% of the atoms' spin on two Se and two Cu, its 2 nearest S (at first 2.26 Å away) move about 0.1 Å inwards, and its 2 nearest Se (at first 2.38 Å away) move about 0.1 Å inwards. At a charge of −1, with three unpaired electrons, its 2 nearest S (at first 2.26 Å away) move by under 0.05 Å on average, and its 2 nearest Se (at first 2.38 Å away) move about 0.1 Å inwards. At a charge of +2, one Se atom nearby moves 2.3 Å, into the empty site, and then has 2 S at 2.25 to 2.41 Å and 1 Se at 2.46 Å.", "At a charge of −2 it or the atoms near it can rearrange, but the best such structure that was found misses being stable by 0.38 eV where it comes nearest: its 2 nearest S (at first 2.26 Å away) move by 0.1 to 0.5 Å inwards, and its 2 nearest Se (at first 2.38 Å away) move by up to 0.5 Å inwards, and one S and one Se have formed a bond of 2.32 Å.", "These energies put the crystal 7 meV per atom above its competing phases of other formulas, which is within the functional's error, so it is taken as level with them, which narrows the chemical potentials' range or fixes them.", "The following capture's numbers are only for information, and aren't settled, since the energy of one of its two charges isn't. At a charge of −3 the defect can capture a hole from the valence-band top, which frees 0.94 eV. Its luminescence isn't settled, since with the atoms held the charge of −2 came out below its relaxed state, so these numbers are only for information. The relaxation is −0.63 eV within the cell, and −0.48 eV with the correction for its size, which would put the emission's peak at 1.41 eV. This capture is at the level (−2/−3), 0.94 eV above the valence-band top and 0.52 eV below the conduction-band bottom. That isn't among the levels above, since the state at a charge of −2 misses being stable by 0.38 eV where it comes nearest. In that state, its 2 nearest S (at first 2.26 Å away) move by 0.1 to 0.5 Å inwards, and its 2 nearest Se (at first 2.38 Å away) move by up to 0.5 Å inwards, and one S and one Se have formed a bond of 2.32 Å.", "These further numbers aren't settled. By r²SCAN's own states, at +2, +1, 0, −1, −2, −3 and −4, (0/−1) lies 0.25 eV inside the valence band, and (+2/−1) lies 0.29 eV above the valence-band top.", "At a charge of −2 the search missed a lower structure, that of the next charge, so its energy and levels aren't settled. That charge may be the lowest in mid-gap, so the energy there isn't settled. The closed shell at a charge of −4 didn't come out stable, but may be, since in r²SCAN the size correction and the valence-band top's move to HSE06's come to over two thirds of its level's height. Whether a charge more positive than 0 is stable isn't known, since that turns on an energy that this method can't give.", "These numbers aren't settled, and are only for information. The charges that came out stable are +2, −1 and −3. With the Fermi level at the valence-band top, the formation energy came out at 3.13 eV at a charge of +1, 3.60 eV or less at 0, 3.66 eV at −1 and 5.37 eV at −2. A bound isn't a run's energy, but that of the next charge with a weakly bound carrier added. Counted from the valence-band top, the runs put the level (+2/−1) at 0.29 eV and the level (−1/−3) at 1.32 eV. In mid-gap the formation energy came out at 2.93 eV.", "The size correction reaches 3.4 eV, so the energy at a charge of −3 and −4 is less sure. Each charge's spin was chosen at a k-point that splits degenerate levels, and in PBEsol unless another came close there, so a higher one may be the true one. At a charge of +2 it has in effect become Se on Ge's site beside a vacancy of Se. No barrier to that change was calculated, so a plain vacancy may persist, with other levels. Only the nearest neighbours are listed, so longer bonds may be left out.", "The remaining notes are on the crystal's structure and ground state.", "Learned potentials relaxed some other structures of this formula and put them higher, and DFT didn't calculate them, so one may still be lower."], "on_the_method": {"known_error": "This sort of defect wasn't checked systematically, but donors' levels deeper than 0.1 eV were 0.4 eV from measured ones on average, and anion vacancies' 0.6 eV; formation energies were 0.5 eV off for Schottky and Frenkel pairs, nearly all in halides, and a like calculation of neutral oxygen vacancies was 0.8 eV off."}}, "run_times": {"this_property": ["Our DFT code, r²SCAN single point (16 atoms, 36 k-points): 24 s on 4 vCPUs (Intel Xeon Platinum 8488C).", "Our DFT code, HSE06 single point (16 atoms, 54 k-points): 2.1 min on 16 vCPUs (Intel Xeon).", "Our DFT code, r²SCAN single point with band energies (16 atoms, 64 k-points, bands at 4 k-points): 47 s on 4 vCPUs (Intel Xeon Platinum 8259CL).", "Our DFT code, r²SCAN DFPT Γ-point phonons, permittivity and Born charges with their ground state (16 atoms, 120 k-points, further k-points of its own for the field's response): 3.0 min on 16 vCPUs (AMD EPYC).", "pydefect, finite-size charge corrections, 37 runs: 1 to 3 s each on 4 vCPUs, summing to 74 s.", "Its runs, timed or not, include those on the perfect crystal, and any on an element, but not those behind its hull of competing phases."]}}